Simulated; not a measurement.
{"title": "Diffusion of Fe through NiSi₂, by Ni vacancies", "series": ["Fe in silicides, on a metal's site", "Guests in NiSi₂, on the Ni site"], "method": "Plane-wave PAW DFT in our DFT code, in a neutral periodic cell of the ideal crystal, of fixed size, at 0 K, with no zero-point energy or spin–orbit coupling. The learned potential PET-MAD-S 1.6 proposed starting structures, and gives none of the values. r²SCAN relaxed them with quicker settings: a 2×2×2 k-mesh, a smearing of 0.2 eV, coarser grids, larger cores for a host's late metals, and plane waves that fade out around 390 eV. r²SCAN's energies are single points at those structures, on a 5×5×5 mesh (interpolated from a coarser one) with that cutoff at 510 eV and a search for lower electronic and magnetic states, and are extrapolated from a smearing of 0.1 eV to none. PBEsol, RPBE and optB86b-vdW gave single points on the coarse mesh, with spin only where r²SCAN has moments and with those structures stretched to each one's own lattice, and take r²SCAN's correction for the mesh.", "search": "The potential found 36 forms and tried 120 paths between them. r²SCAN then made 19 relaxations, screened the saddles that could matter by single points, and made 9 climbing-image elastic bands, from bent starts. No saddle's vibrations were calculated. The search allows one vacancy, within 6.9 Å of the guest, and at most one host atom on a wrong site, so it leaves out clusters of vacancies. This is diffusion through the perfect lattice, while in a real film grain boundaries are often much faster.", "definitions": "The migration barrier is the highest saddle of the lowest path found on which the guest can travel without end, over the defect's lowest form. The pair has to travel as a whole, so the vacancy must also get round the guest, or leave it and come back. A binding energy is positive where the two attract. The activation energies are the highest saddle over the lone guest on its site, with and without the cost of making the vacancy, and hold at low temperature while few guests are paired. But where a vacancy costs less than the binding energy, most guests on these sites are paired in equilibrium, so the one with equilibrium vacancies counts from the pair, and equals the migration barrier. Clusters aren't allowed for. A guest that prefers another sort of site has to pay that difference too. A removed host atom goes to a reservoir at either of two limits. Each is where the host meets that pure element (face-centred cubic Ni; diamond-cubic Si) or, if that comes first, where the other element's vacancies cost nothing. Each method has its own limits, which are named as in r²SCAN. These are outer bounds, which ignore antisites, the host's other compounds and any that the guest would form. A relaxation volume is by how much the defect would swell a free crystal, and directions are on the conventional cell's three axes.", "known_errors": "Against measurements, the main method's activation energies with equilibrium vacancies, taken at a pure element's chemical potential or midway between the two and not at these records' narrower limits, were 51% off on average (2.25 eV, and at worst 101% too high, for Mo in MoSi₂) for 10 cases in TiC, ZrC, NbC, NiAl, MoSi₂, TiSi₂, CoSi₂ and TiN, and 9 were too high. That misses our mark for the values. The other functionals erred alike. The cell's size and the search's limits explain a part. The rest, which wasn't tested, is probably that real samples are off stoichiometry, and diffuse by clusters of defects or along boundaries. So diffusion in a real film may be many decades faster. The barrier wasn't checked apart from the other terms. In tests, a final mesh 1.6 times as dense moved 9 barriers by 0.01 eV on average (0.4% of their size, and 0.03 eV at most), and 21 vacancies' formation energies by 0.03 eV on average (1.4% of their size, and 0.13 eV at most). Cells of twice the size moved 14 barriers by 0.09 eV on average (3.0% of their size, and 0.39 eV at most), and 12 vacancies' formation energies by 0.07 eV on average (2.3% of their size, and 0.29 eV at most). VASP in our DFT code's place moved 7 barriers by 0.01 eV on average (0.3% of their size, and 0.02 eV at most), and 4 vacancies' formation energies by 0.01 eV on average (0.3% of their size, and 0.02 eV at most). The search can miss a lower path or form. Of 53 routes that a test searched again, twice as hard and with other potentials, 4 ended with a saddle or a resting form over 0.1 eV lower, and 2 with one that much higher, by up to 23% of the barrier. Binding energies are less sure in proportion. The denser mesh moved 7 of them by 0.03 eV on average (9% of their size, and 0.06 eV at most), and the larger cells moved 10 by 0.04 eV (10%, and 0.14 eV at most).", "host": {"name": "NiSi₂", "structure": "fluorite", "space_group": "Fm-3m (225)", "r²SCAN lattice constants, Å": [5.386, 5.386, 5.386], "r²SCAN bulk modulus, GPa": 161, "supercell": "192 sites, at least 15.23 Å from their images", "formation energy, eV per atom": {"r²SCAN": -0.35, "PBEsol": -0.45, "RPBE": -0.31, "optB86b-vdW": -0.33}, "r²SCAN mean Bader charges, e": {"Ni": -0.97, "Si": 0.49}, "r²SCAN chemical potentials, in eV from the pure elements'": {"Ni-rich (where Si vacancies cost nothing)": {"Ni": -0.71, "Si": -0.17}, "Si-rich": {"Ni": -1.05, "Si": 0.0}}}, "values": {"migration barrier, eV": {"PBEsol": 4.48, "RPBE": 3.89, "optB86b-vdW": 4.16}, "vacancy's formation energy, eV": {"against pure Ni": {"r²SCAN": 2.5, "PBEsol": 2.41, "RPBE": 2.22, "optB86b-vdW": 2.18}, "Ni-rich (where Si vacancies cost nothing)": {"r²SCAN": 1.78, "PBEsol": 2.41, "RPBE": 2.22, "optB86b-vdW": 2.18}, "Si-rich": {"r²SCAN": 1.45, "PBEsol": 1.05, "RPBE": 1.28, "optB86b-vdW": 1.2}}, "activation energy with equilibrium vacancies, eV": {"Ni-rich (where Si vacancies cost nothing)": {"PBEsol": 6.9, "RPBE": 6.12, "optB86b-vdW": 6.36}, "Si-rich": {"PBEsol": 5.55, "RPBE": 5.18, "optB86b-vdW": 5.38}}, "binding energy of the lowest pair, eV": {"r²SCAN": -0.01, "PBEsol": -0.01, "RPBE": -0.02, "optB86b-vdW": -0.02}, "activation energy at a fixed concentration of vacancies, eV": {"PBEsol": 4.49, "RPBE": 3.9, "optB86b-vdW": 4.18}, "r²SCAN binding energy of a pair 6.6 Å apart, eV": -0.01, "the path's highest hop that moves the guest": {"in which": "the guest moves 2.25 Å", "its top over the lowest pair, eV": {"PBEsol": 4.48, "RPBE": 3.89, "optB86b-vdW": 4.16}}, "directions": "That barrier is for travel in all three dimensions."}, "rates": {"about": "Each is log₁₀ of a rate in s⁻¹, as ν exp(−E/kT) with that functional's energy. ν is 5.5 THz, the frequency in a sine-shaped well of the limiting hop's r²SCAN height, length and mass. That leaves out the entropy and the number of equivalent hops, which can add two or more decades, and an error of 0.1 eV is 0.75 decades at 400 °C.", "one pair's passages over the highest saddle": {"100 °C": {"r²SCAN": -47.2, "PBEsol": -47.8, "RPBE": -39.7, "optB86b-vdW": -43.4}, "400 °C": {"r²SCAN": -20.5, "PBEsol": -20.8, "RPBE": -16.4, "optB86b-vdW": -18.4}, "800 °C": {"r²SCAN": -8.1, "PBEsol": -8.3, "RPBE": -5.5, "optB86b-vdW": -6.8}}}, "the lowest form, in r²SCAN": {"form": "The guest is on a site of Ni, 0.0 Å from its centre. Empty site: Ni (6.6 Å from the guest).", "guest's nearest atoms' distances, Å": {"Si": [2.3, 2.3, 2.3, 2.3, 2.3, 2.3, 2.3, 2.3]}, "guest's Bader charge, e": -0.79, "guest's Bader volume, Å³": 12.5, "guest's moment, μB": 0.0, "relaxation volume, Å³": -11.0, "atoms around the guest (x y z from it, Å)": "Si 1.33 1.33 -1.32; Si -1.33 1.33 -1.33; Si -1.33 -1.33 -1.33; Si 1.33 -1.33 -1.33; Si -1.33 -1.33 1.33; Si -1.32 1.33 1.34; Si 1.33 -1.32 1.34; Si 1.33 1.33 1.33"}, "the highest saddle, in r²SCAN": {"on a hop in which": "the guest moves 2.25 Å", "guest's nearest atoms' distances, Å": {"Si": [2.17, 2.23, 2.24, 2.48, 2.62], "Ni": [2.53, 2.53]}, "guest's Bader charge, e": -0.18, "guest's Bader volume, Å³": 13.2, "guest's moment, μB": 1.76, "relaxation volume, Å³": 4.9, "atoms around the guest (x y z from it, Å)": "Si 2.09 0.41 0.41; Si 0.40 -0.99 1.95; Si 0.34 2.00 -0.95; Si -2.19 -0.80 -0.83; Ni -1.00 -2.25 0.58; Ni -0.99 0.62 -2.25; Si 0.35 1.89 1.78; Si -2.32 -0.83 1.85; Si -2.31 1.92 -0.85; Ni -0.94 0.52 3.18; Si 3.14 -1.04 -1.08; Si -2.28 1.90 1.83; Ni -0.97 3.32 0.48"}, "path": {"about": "Energies here are r²SCAN's with the quicker settings, over form A, which is the lowest with the final ones. These hops can be repeated without end, and each round advances the guest by 1.9 Å along [1 -1 0] on average.", "forms": {"A": {"energy, eV": 0.0, "form": "The guest is on a site of Ni, 0.0 Å from its centre. Empty site: Ni (6.6 Å from the guest)."}, "B": {"energy, eV": 3.01, "form": "The guest is on a site of Ni, 0.07 Å from its centre. Empty or shared sites: Ni (3.7 Å from the guest), Ni (6.5 Å from the guest). An atom of Ni (4.8 Å from the guest) lies off the sites, 2.26 Å from an atom of Si."}, "C": {"energy, eV": 0.06, "form": "The guest is on a site of Ni, 0.06 Å from its centre. Empty site: Ni (3.7 Å from the guest)."}, "D": {"energy, eV": 3.09, "form": "The guest lies off the sites, 2.25 Å from the nearest. Empty sites: Ni (2.6 Å from the guest), Ni (4.6 Å from the guest)."}, "E": {"energy, eV": 3.86, "form": "The guest lies off the sites, 2.21 Å from the nearest. Empty or shared sites: Si (2.3 Å from the guest), Ni (4.6 Å from the guest). An atom of Si (2.5 Å from the guest) stands on a site of Ni."}, "F": {"energy, eV": 2.66, "form": "The guest is on a site of Si, 0.11 Å from its centre. Empty or shared site: Ni (2.3 Å from the guest). An atom of Si (2.2 Å from the guest) stands on a site of Ni."}, "G": {"energy, eV": 1.18, "form": "The guest is on a site of Ni, 0.13 Å from its centre. Empty or shared site: Si (2.5 Å from the guest). An atom of Si (3.8 Å from the guest) stands on a site of Ni."}}, "hops": [{"from": "A", "to": "B", "in which": "an atom of Ni moves 2.69 Å", "top, eV": 3.43}, {"from": "B", "to": "C", "in which": "an atom of Ni moves 2.32 Å", "top, eV": 3.53}, {"from": "C", "to": "D", "in which": "the guest moves 2.61 Å", "top, eV": 4.34}, {"from": "D", "to": "E", "in which": "an atom of Si moves 2.13 Å", "top, eV": 4.3}, {"from": "E", "to": "F", "in which": "the guest moves 2.25 Å", "top, eV": 4.46}, {"from": "F", "to": "G", "in which": "the guest moves 2.47 Å", "top, eV": 3.39}, {"from": "G", "to": "C", "in which": "an atom of Si moves 2.12 Å", "top, eV": 1.57}, {"from": "C", "to": "B", "in which": "an atom of Ni moves 2.32 Å", "top, eV": 3.53}, {"from": "B", "to": "A", "in which": "an atom of Ni moves 2.69 Å", "top, eV": 3.43}]}, "run_times": ["r²SCAN relaxation of the perfect supercell, in our DFT code (192 atoms): 103 s on 16 vCPUs (AMD EPYC).", "r²SCAN single points at the full cutoff, on the fine mesh with a search for lower electronic states, and on the coarse mesh, in our DFT code, 9 runs (191 to 192 atoms): 54 to 82 s each on one H100.", "single points in PBEsol, RPBE, optB86b-vdW, in our DFT code, 4 runs (191 to 192 atoms): 13 to 199 s each on one H100.", "relaxations of a reference crystal or molecule in each functional, in our DFT code, 8 runs (1 to 8 atoms): 6 to 20 s each on 8 vCPUs (AMD EPYC).", "a search for forms and paths with the learned potential PET-MAD-S 1.6, which only proposes structures (191 atoms): 5,258 s on 16 vCPUs (AMD EPYC).", "a stretch of the search for the lowest path, which is many r²SCAN relaxations and elastic bands, in our DFT code (191 atoms): 879 s on one H100.", "a search for single sites' forms with the learned potential PET-MAD-S 1.6, which only proposes structures, 2 runs (191 to 192 atoms): 143 to 350 s each on 8 vCPUs (AMD EPYC, Intel Xeon).", "r²SCAN relaxations of one site, in our DFT code, 2 runs (191 to 192 atoms): 213 to 473 s each on 8 vCPUs (AMD EPYC, Intel Xeon 6975P-C)."]}